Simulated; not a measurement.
{"formula": "Cu4AgAu5", "space_group": "P4/mmm", "property": "band gap", "method": {"name": "HSE06, without phonons or spin–orbit coupling", "program": "dft", "known_error": "In our tests HSE06 closed several narrow gaps, of up to 0.3 eV, and an optical one of 0.75 eV. A zero can also be false where the real crystal has a lower symmetry."}, "values": {"band_gap_eV": 0.0, "band_gap_with_spin_orbit_eV": null}, "structure": {"cell": {"a": 2.879, "c": 18.207}, "sites": [["Cu", "2g", 0, 0, 0.211], ["Cu", "2g", 0, 0, 0.4037], ["Ag", "1a", 0, 0, 0], ["Au", "1d", 0.5, 0.5, 0.5], ["Au", "2h", 0.5, 0.5, 0.1153], ["Au", "2h", 0.5, 0.5, 0.3073]], "relaxed_in": "r²SCAN", "starting_structure": "a calculated one from the Alexandria database"}, "ground_state": {"method": "r²SCAN", "program": "dft", "energy_above_hull_meV_per_atom": 0, "band_gap_eV": 0.0, "band_gap_with_spin_orbit_eV": 0.0, "magnetic_order": "none"}, "notes_on_the_results": {"notes": ["HSE06 with spin–orbit coupling wasn't run, since so plain a metal would have no gap with it either."]}, "run_times": {"this_property": ["HSE06 single point with band energies (10 atoms, 98 k-points, bands at 6 k-points): 17 s on 16 vCPUs (AMD EPYC)."]}}